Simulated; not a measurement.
{"formula": "C18H16", "space_group": "P2_1/c", "property": "refractive index and optical absorption", "method": {"name": "r²SCAN+rVV10 by independent particles, moved to HSE06's gap, without excitons, local fields, phonons or spin–orbit coupling", "program": "dft", "known_error": "In our tests on three crystals of molecules or rare-gas atoms the refractive index was 6 to 9% too high, partly because their relaxed cells are denser than the measured ones."}, "notes": ["Local fields, which are strong in a molecule or a molecular ion, would lower the index most along its bonds, and can halve the birefringence.", "The onsets rest on HSE06's gap, which is too narrow in such crystals, and leave out excitons, which lower a real edge and so take back much of that error, or reverse it. In our two tests, that gap lay 0.3 and 0.4 eV above the measured edge of absorption.", "The remaining notes are on the crystal's structure and ground state.", "In a crystal of molecules, the gap in r²SCAN+rVV10 was typically 35 to 45% narrower than by G₀W₀ in our tests."], "values": {"refractive_index_at_long_wavelengths": 1.81, "electronic_permittivity": 3.26, "refractive_index_at_589_nm": 1.85, "refractive_index_at_589_nm_by_polarisation": {"nearly perpendicular to the ab plane": 1.79, "along b": 1.8, "at 4° from a": 1.95}, "birefringence_at_long_wavelengths": 0.147, "birefringence_at_589_nm": 0.163, "abbe_number": 25, "onset_of_direct_absorption_at_1_per_μm_eV": 4.49, "onset_above_band_gap_eV": 0.28, "onset_of_direct_absorption_at_10_per_μm_eV": 5.2, "direct_absorption_at_589_nm_per_μm": 0, "efficiency_of_an_ideal_solar_cell_0.5_μm_thick_by_direct_absorption_percent": 0.0}, "structure": {"cell": {"a": 7.382, "b": 4.788, "c": 16.6, "beta": 95.44}, "sites": [["C", "4e", 0.0454, 0.2172, 0.0854], ["C", "4e", 0.0445, 0.5817, 0.9761], ["C", "4e", 0.107, 0.1295, 0.8208], ["C", "4e", 0.1116, 0.5791, 0.3792], ["C", "4e", 0.2493, 0.5944, 0.9756], ["C", "4e", 0.2701, 0.2309, 0.7967], ["C", "4e", 0.2776, 0.6851, 0.4135], ["C", "4e", 0.436, 0.1249, 0.8306], ["C", "4e", 0.4404, 0.5844, 0.3891], ["H", "4e", -0.0214, 0.2154, 0.7945], ["H", "4e", 0.1356, 0.1744, 0.6318], ["H", "4e", 0.1308, 0.064, 0.0574], ["H", "4e", 0.2689, 0.103, 0.2524], ["H", "4e", 0.3059, 0.1074, 0.4591], ["H", "4e", 0.3182, 0.6475, 0.0353], ["H", "4e", 0.4307, 0.1666, 0.0843], ["H", "4e", 0.4386, 0.7099, 0.6884]], "relaxed_in": "r²SCAN+rVV10", "starting_structure": "a measured one from the Crystallography Open Database"}, "ground_state": {"method": "r²SCAN+rVV10", "program": "dft", "energy_above_hull_meV_per_atom": 141, "magnetic_order": "none"}, "notes_on_the_results": {"notes": ["Every transition is moved up by 0.82 eV, which makes the least direct gap 4.44 eV, as in HSE06. The band gap in HSE06 is 4.21 eV, and without phonons nothing is absorbed between the two.", "The transition across r²SCAN+rVV10's least direct gap, at Γ, is weak: its Kane energy 2|p|²/m is 0.12 eV, as a mean over polarisations. The first transition at that point whose mean Kane energy is 1 eV or more lies 0.75 eV higher.", "The polarisations' onsets lie close together: their spread, from where one reaches 1 per μm to where all do, is 0.08 eV.", "Up to 11 eV, the mean ε₂, smoothed by 0.1 eV, has a peak of 6.5 at 6.0 eV.", "The remaining notes are on the crystal's structure and ground state.", "Its volume ends 7% smaller than in the measured structure from which it began. The calculation leaves out thermal and zero-point expansion."]}, "run_times": {"this_property": ["HSE06 single point with band energies (68 atoms, 12 k-points, bands at 8 k-points): 23 s on 16 vCPUs (AMD EPYC).", "r²SCAN+rVV10 single point with independent-particle optics (68 atoms, 36 k-points, 18-point k-mesh for the optics, 239 bands, k·p interpolation between the k-points): 20 s on 16 vCPUs (AMD EPYC).", "r²SCAN+rVV10 single point with independent-particle optics (68 atoms, 36 k-points, 1 k-point for the optics, 98 empty bands): 14 s on 16 vCPUs (AMD EPYC).", "Together these used 15 vCPU-minutes."]}}